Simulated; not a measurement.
{"material": "BiLuO₃/LaScO₃ on BiLuO₃(001)", "family": "junctions of perovskite oxides", "design": {"substrate": "BiLuO3", "face": "001", "first": "BiLuO3", "second": "LaScO3"}, "junction": "BiLuO₃/LaScO₃ on BiLuO₃(001)", "structure": "perovskite", "substrate": "BiLuO₃", "face": "(001)", "method": {"program": "dft", "version": "0.2.0 for most permittivities and relaxations of superlattices", "settings": "PAW at 520 eV. Each layer is relaxed in r²SCAN as a strained bulk crystal. Its band edges are those of a dielectric-dependent hybrid, which is PBE0 with its share of exact exchange set once to the inverse of the layer's electronic permittivity in r²SCAN. r²SCAN adds the shifts from a finer k-mesh and from spin–orbit coupling. The potentials at the atoms of an r²SCAN superlattice line up the two layers, whose middles are held while the interfaces relax, and the barriers are the mean of its two interfaces'."}, "check_against_measurements": {"summary": "The barrier for holes was compared with five measured junctions (Schafranek et al., 2011; Treske et al., 2015; Baniecki et al., 2017; Kim et al., 2019; Hoffmann et al., 2026), which are too few for a verdict. Two of the five are photoemission values that their authors think 0.3 and 0.4 eV too small, and two more junctions were left out since laboratories disagree. Its mean error was 0.58 eV in a value, more than the measured values' mean size of 0.34 eV, and 0.43 eV in a change between two junctions, which beats predicting no change (0.73 eV) only through one of the five. Two barriers calculated as 1.1 eV were measured as 0.16 and 0.30 eV, and one calculated as −0.54 eV as 0.15 eV. HSE06, which hadn't been chosen beforehand, did better on the same five, with 0.37 eV in a value and 0.16 eV in a change. The barrier for electrons did worse than predicting no change, with a mean error of 1.2 eV on six junctions, whose values were derived from valence offsets and gaps, or from tunnelling fits that their authors call underestimates (Kim et al., 2017 and 2019; Cho et al., 2021). Alloys and the gaps are unchecked.", "properties": {"barrier for holes": {"bar": "missed, with too few cases, an error in a change of 0.43 eV, against a bar of 0.35 and 0.73 for predicting no change, and an error in a value of 0.58 eV, against a bar of 0.17", "least_change_taken_as_resolved": "0.75 eV"}}, "failed": {"barrier for electrons": "an error in a change of 0.83 eV, against a bar of 0.13 and 0.27 for predicting no change"}}, "warnings": "An alloy is one small ordered cell, the interfaces are undoped, and the atoms don't vibrate. Whether a layer could be grown, or would relax its strain, separate or take another structure, is untested. Each bulk layer keeps a centre of inversion, so a ferroelectric is calculated unpolarised. The superlattice's free planes can polarise. In five junctions with a titanate, barring their moves in the plane changed the r²SCAN line-up by up to 0.05 eV. Relaxed in the DFT code's r²SCAN, eleven alloys' lattice constants lay from 0.1% below to 0.8% above the interpolated ones, so an alloy's strains can be out by that much. Two B cations in equal amounts are in rock-salt order, whose gap may be far from a random alloy's. The layers share an AO plane at one interface and a BO₂ plane at the other, and the barriers are the mean of the two. Those planes leave no charge even where the cations' valences differ, so any electron gas is left out.", "definitions": "The barrier for electrons is the second layer's conduction edge less the first's, and that for holes is the first's valence edge less the second's. Of the four methods, the last is the result, and the only one that the check against measurements speaks of. The substrate only sets the lattice in the plane. Strain is positive under tension, against a lattice that in an alloy is interpolated linearly between calculated ones.", "barriers_from_the_first_layer_into_the_second_eV": {"r²SCAN": {"electrons": 0.496, "holes": 0.549}, "HSE06": {"electrons": 0.978, "holes": 0.772}, "dielectric-dependent hybrid": {"electrons": 1.014, "holes": 0.883}, "that hybrid with spin–orbit coupling": {"electrons": 1.551, "holes": 0.865}}, "calculated_alignment": "straddling (type I)", "layers": [{"material": "BiLuO₃", "is_an_ordered_model_of_an_alloy": false, "strains_along_the_cell_vectors_in_the_plane_percent": [0.0, 0.0], "principal_strains_in_the_plane_percent": [0.0, 0.0], "strain_along_the_growth_percent": -0.39, "mean_bonds_A": {"Lu–O": 2.231}, "mean_B_O_B_angles_degrees": {"in the plane": 138.1, "across the plane": 135.5}, "electronic_permittivity_r2scan": 5.44, "share_of_exact_exchange": 0.184, "orbitals_of_the_edges_r2scan": {"valence": {"O 2p": 0.77, "Lu 4f": 0.031, "Bi 6s": 0.181, "Bi 6p": 0.014}, "conduction": {"O 2s": 0.154, "O 2p": 0.152, "Lu 5s": 0.006, "Lu 6s": 0.025, "Lu 5d": 0.136, "Bi 6p": 0.526}}, "gap_eV": {"r²SCAN": 3.204, "HSE06": 3.828, "dielectric-dependent hybrid": 4.078, "that hybrid with spin–orbit coupling": 3.557}, "structure_before_relaxing_A": {"symbols": ["O", "O", "O", "O", "O", "O", "O", "O", "O", "O", "O", "O", "Lu", "Lu", "Lu", "Lu", "Bi", "Bi", "Bi", "Bi"], "cell": [[5.884, 0.0, 0.0], [0.0, 5.884, 0.0], [0.0, 0.0, 8.321]], "positions": [[1.3239, 1.6181, -0.208031], [4.2659, 1.3239, 0.208031], [1.6181, 4.5601, -0.208031], [4.5601, 4.2659, 0.208031], [0.294192, 0.0, 2.08025], [2.647808, 2.942, 2.08025], [1.3239, 1.6181, 4.368531], [4.2659, 1.3239, 3.952469], [1.6181, 4.5601, 4.368531], [4.5601, 4.2659, 3.952469], [-0.294192, 0.0, 6.24075], [3.236192, 2.942, 6.24075], [0.0, 0.0, 0.0], [2.942, 2.942, 0.0], [0.0, 0.0, 4.1605], [2.942, 2.942, 4.1605], [2.942, 0.0, 2.08025], [0.0, 2.942, 2.08025], [2.942, 0.0, 6.24075], [0.0, 2.942, 6.24075]]}, "structure_after_relaxing_A": {"symbols": ["O", "O", "O", "O", "O", "O", "O", "O", "O", "O", "O", "O", "Lu", "Lu", "Lu", "Lu", "Bi", "Bi", "Bi", "Bi"], "cell": [[5.884, 0.0, 0.0], [0.0, 5.884, 0.0], [0.0, 0.0, 8.288197]], "positions": [[1.035536, 1.873154, 7.754596], [3.977536, 1.068846, 0.533601], [1.906464, 4.815154, 7.754596], [4.848464, 4.010846, 0.533601], [0.813407, 0.237517, 2.072049], [2.128593, 3.179517, 2.072049], [1.035536, 1.873154, 4.6777], [3.977536, 1.068846, 3.610497], [1.906464, 4.815154, 4.6777], [4.848464, 4.010846, 3.610497], [5.070593, -0.237517, 6.216148], [3.755407, 2.704483, 6.216148], [0.0, 0.0, -0.0], [2.942, 2.942, -0.0], [-0.0, 0.0, 4.144099], [2.942, 2.942, 4.144099], [2.991926, -0.191477, 2.072049], [-0.049926, 2.750523, 2.072049], [2.892074, 0.191477, 6.216148], [0.049926, 3.133477, 6.216148]]}}, {"material": "LaScO₃", "is_an_ordered_model_of_an_alloy": false, "strains_along_the_cell_vectors_in_the_plane_percent": [2.63, 2.63], "principal_strains_in_the_plane_percent": [2.63, 2.63], "strain_along_the_growth_percent": -2.06, "mean_bonds_A": {"Sc–O": 2.131}, "mean_B_O_B_angles_degrees": {"in the plane": 149.8, "across the plane": 144.5}, "electronic_permittivity_r2scan": 4.63, "share_of_exact_exchange": 0.216, "orbitals_of_the_edges_r2scan": {"valence": {"O 2p": 0.976, "La 5p": 0.006, "La 5d": 0.008}, "conduction": {"O 2p": 0.02, "Sc 3d": 0.63, "La 5d": 0.094, "La 4f": 0.256}}, "gap_eV": {"r²SCAN": 4.249, "HSE06": 5.578, "dielectric-dependent hybrid": 5.976, "that hybrid with spin–orbit coupling": 5.973}, "structure_before_relaxing_A": {"symbols": ["O", "O", "O", "O", "O", "O", "O", "O", "O", "O", "O", "O", "Sc", "Sc", "Sc", "Sc", "La", "La", "La", "La"], "cell": [[5.884, 0.0, 0.0], [0.0, 5.884, 0.0], [0.0, 0.0, 7.981522]], "positions": [[1.3239, 1.6181, -0.199555], [4.2659, 1.3239, 0.199555], [1.6181, 4.5601, -0.199555], [4.5601, 4.2659, 0.199555], [0.294175, 0.0, 1.995381], [2.647825, 2.942, 1.995381], [1.3239, 1.6181, 4.190316], [4.2659, 1.3239, 3.791206], [1.6181, 4.5601, 4.190316], [4.5601, 4.2659, 3.791206], [-0.294175, 0.0, 5.986142], [3.236175, 2.942, 5.986142], [0.0, 0.0, 0.0], [2.942, 2.942, 0.0], [0.0, 0.0, 3.990761], [2.942, 2.942, 3.990761], [2.942, 0.0, 1.995381], [0.0, 2.942, 1.995381], [2.942, 0.0, 5.986142], [0.0, 2.942, 5.986142]]}, "structure_after_relaxing_A": {"symbols": ["O", "O", "O", "O", "O", "O", "O", "O", "O", "O", "O", "O", "Sc", "Sc", "Sc", "Sc", "La", "La", "La", "La"], "cell": [[5.884, 0.0, 0.0], [0.0, 5.884, 0.0], [0.0, 0.0, 7.940354]], "positions": [[1.206795, 1.749108, 7.529471], [4.148795, 1.192892, 0.410882], [1.735205, 4.691108, 7.529471], [4.677205, 4.134892, 0.410882], [0.598884, 0.21319, 1.985088], [2.343116, 3.15519, 1.985088], [1.206795, 1.749108, 4.381059], [4.148795, 1.192892, 3.559295], [1.735205, 4.691108, 4.381059], [4.677205, 4.134892, 3.559295], [5.285116, -0.21319, 5.955265], [3.540884, 2.72881, 5.955265], [-0.0, -0.0, -0.0], [2.942, 2.942, -0.0], [0.0, -0.0, 3.970177], [2.942, 2.942, 3.970177], [2.983508, -0.254975, 1.985088], [-0.041508, 2.687025, 1.985088], [2.900492, 0.254975, 5.955265], [0.041508, 3.196975, 5.955265]]}}], "superlattice": {"thicknesses_A": {"BiLuO₃": 22.8, "LaScO₃": 25.8}, "atoms_held": [1, 3, 6, 8, 11, 14, 17, 20, 23, 26, 29, 31, 34, 36, 39, 42, 45, 48, 51, 53, 56, 59, 63, 66, 70, 73, 76, 79, 82, 85, 89, 92, 95, 98, 102, 105, 108, 111, 115, 118], "structure_before_relaxing_A": {"symbols": ["O", "O", "O", "O", "O", "O", "O", "O", "O", "O", "O", "O", "O", "O", "O", "O", "O", "O", "O", "O", "O", "O", "O", "O", "O", "O", "O", "O", "O", "O", "O", "O", "O", "Lu", "Lu", "Lu", "Lu", "Lu", "Lu", "Lu", "Lu", "Lu", "Lu", "Lu", "Bi", "Bi", "Bi", "Bi", "Bi", "Bi", "Bi", "Bi", "Bi", "Bi", "Bi", "O", "O", "O", "O", "O", "O", "O", "O", "O", "O", "O", "O", "O", "O", "O", "O", "O", "O", "O", "O", "O", "O", "O", "O", "O", "O", "O", "O", "O", "O", "O", "O", "O", "O", "O", "O", "O", "O", "O", "Sc", "Sc", "Sc", "Sc", "Sc", "Sc", "Sc", "Sc", "Sc", "Sc", "Sc", "Sc", "Sc", "La", "La", "La", "La", "La", "La", "La", "La", "La", "La", "La", "La", "La"], "cell": [[5.884, 0.0, 0.0], [0.0, 5.884, 0.0], [0.0, 0.0, 48.598692]], "positions": [[1.035536, 1.873154, 48.065091], [1.035536, 1.873154, 7.754596], [1.035536, 1.873154, 16.042793], [3.977536, 1.068846, 8.821798], [3.977536, 1.068846, 17.109995], [1.906464, 4.815154, 48.065091], [1.906464, 4.815154, 7.754596], [1.906464, 4.815154, 16.042793], [4.848464, 4.010846, 8.821798], [4.848464, 4.010846, 17.109995], [0.813407, 0.237517, 2.072049], [0.813407, 0.237517, 10.360246], [0.813407, 0.237517, 18.648443], [2.128593, 3.179517, 2.072049], [2.128593, 3.179517, 10.360246], [2.128593, 3.179517, 18.648443], [1.035536, 1.873154, 4.6777], [1.035536, 1.873154, 12.965897], [1.035536, 1.873154, 21.254094], [3.977536, 1.068846, 3.610497], [3.977536, 1.068846, 11.898694], [3.977536, 1.068846, 20.186891], [1.906464, 4.815154, 4.6777], [1.906464, 4.815154, 12.965897], [1.906464, 4.815154, 21.254094], [4.848464, 4.010846, 3.610497], [4.848464, 4.010846, 11.898694], [4.848464, 4.010846, 20.186891], [5.070593, 5.646483, 6.216148], [5.070593, 5.646483, 14.504345], [3.755407, 2.704483, 6.216148], [3.755407, 2.704483, 14.504345], [3.755407, 2.704483, 22.792542], [0.0, 0.0, -0.0], [0.0, 0.0, 8.288197], [0.0, 0.0, 16.576394], [2.942, 2.942, 8.288197], [2.942, 2.942, 16.576394], [0.0, 0.0, 4.144099], [0.0, 0.0, 12.432296], [0.0, 0.0, 20.720493], [2.942, 2.942, 4.144099], [2.942, 2.942, 12.432296], [2.942, 2.942, 20.720493], [2.991926, 5.692523, 2.072049], [2.991926, 5.692523, 10.360246], [2.991926, 5.692523, 18.648443], [5.834074, 2.750523, 2.072049], [5.834074, 2.750523, 10.360246], [5.834074, 2.750523, 18.648443], [2.892074, 0.191477, 6.216148], [2.892074, 0.191477, 14.504345], [0.049926, 3.133477, 6.216148], [0.049926, 3.133477, 14.504345], [0.049926, 3.133477, 22.792542], [1.206795, 1.749108, 24.366748], [1.206795, 1.749108, 32.307102], [1.206795, 1.749108, 40.247456], [4.148795, 1.192892, 25.188513], [4.148795, 1.192892, 33.128867], [4.148795, 1.192892, 41.069221], [4.148795, 1.192892, 0.410882], [1.735205, 4.691108, 24.366748], [1.735205, 4.691108, 32.307102], [1.735205, 4.691108, 40.247456], [4.677205, 4.134892, 25.188513], [4.677205, 4.134892, 33.128867], [4.677205, 4.134892, 41.069221], [4.677205, 4.134892, 0.410882], [0.598884, 0.21319, 26.762719], [0.598884, 0.21319, 34.703073], [0.598884, 0.21319, 42.643427], [2.343116, 3.15519, 26.762719], [2.343116, 3.15519, 34.703073], [2.343116, 3.15519, 42.643427], [1.206795, 1.749108, 29.15869], [1.206795, 1.749108, 37.099044], [1.206795, 1.749108, 45.039398], [4.148795, 1.192892, 28.336926], [4.148795, 1.192892, 36.27728], [4.148795, 1.192892, 44.217634], [1.735205, 4.691108, 29.15869], [1.735205, 4.691108, 37.099044], [1.735205, 4.691108, 45.039398], [4.677205, 4.134892, 28.336926], [4.677205, 4.134892, 36.27728], [4.677205, 4.134892, 44.217634], [5.285116, 5.67081, 22.792542], [5.285116, 5.67081, 30.732896], [5.285116, 5.67081, 38.67325], [5.285116, 5.67081, 46.613604], [3.540884, 2.72881, 30.732896], [3.540884, 2.72881, 38.67325], [3.540884, 2.72881, 46.613604], [0.0, 0.0, 24.777631], [0.0, 0.0, 32.717985], [0.0, 0.0, 40.658339], [2.942, 2.942, 24.777631], [2.942, 2.942, 32.717985], [2.942, 2.942, 40.658339], [2.942, 2.942, 0.0], [0.0, 0.0, 28.747808], [0.0, 0.0, 36.688162], [0.0, 0.0, 44.628516], [2.942, 2.942, 28.747808], [2.942, 2.942, 36.688162], [2.942, 2.942, 44.628516], [2.983508, 5.629025, 26.762719], [2.983508, 5.629025, 34.703073], [2.983508, 5.629025, 42.643427], [5.842492, 2.687025, 26.762719], [5.842492, 2.687025, 34.703073], [5.842492, 2.687025, 42.643427], [2.900492, 0.254975, 22.792542], [2.900492, 0.254975, 30.732896], [2.900492, 0.254975, 38.67325], [2.900492, 0.254975, 46.613604], [0.041508, 3.196975, 30.732896], [0.041508, 3.196975, 38.67325], [0.041508, 3.196975, 46.613604]]}, "structure_after_relaxing_A": {"symbols": ["O", "O", "O", "O", "O", "O", "O", "O", "O", "O", "O", "O", "O", "O", "O", "O", "O", "O", "O", "O", "O", "O", "O", "O", "O", "O", "O", "O", "O", "O", "O", "O", "O", "Lu", "Lu", "Lu", "Lu", "Lu", "Lu", "Lu", "Lu", "Lu", "Lu", "Lu", "Bi", "Bi", "Bi", "Bi", "Bi", "Bi", "Bi", "Bi", "Bi", "Bi", "Bi", "O", "O", "O", "O", "O", "O", "O", "O", "O", "O", "O", "O", "O", "O", "O", "O", "O", "O", "O", "O", "O", "O", "O", "O", "O", "O", "O", "O", "O", "O", "O", "O", "O", "O", "O", "O", "O", "O", "O", "Sc", "Sc", "Sc", "Sc", "Sc", "Sc", "Sc", "Sc", "Sc", "Sc", "Sc", "Sc", "Sc", "La", "La", "La", "La", "La", "La", "La", "La", "La", "La", "La", "La", "La"], "cell": [[5.884, 0.0, 0.0], [0.0, 5.884, 0.0], [0.0, 0.0, 48.598692]], "positions": [[1.229816, 1.763616, 48.105007], [1.035536, 1.873154, 7.754596], [1.040722, 1.871445, 16.038086], [3.977536, 1.068846, 8.821798], [3.99291, 1.082175, 17.141636], [1.766033, 4.648187, 48.119033], [1.906464, 4.815154, 7.754596], [1.906068, 4.812982, 16.034194], [4.848464, 4.010846, 8.821798], [4.864994, 4.004543, 17.100289], [0.823036, 0.235258, 2.122062], [0.813407, 0.237517, 10.360246], [0.826382, 0.264305, 18.64034], [2.149379, 3.174364, 2.054382], [2.128593, 3.179517, 10.360246], [2.117984, 3.167204, 18.631184], [1.043162, 1.873788, 4.684104], [1.035536, 1.873154, 12.965897], [1.139413, 1.803801, 21.348663], [3.985077, 1.072101, 3.585643], [3.977536, 1.068846, 11.898694], [3.934758, 1.030721, 20.268907], [1.905686, 4.807416, 4.687366], [1.906464, 4.815154, 12.965897], [1.850854, 4.771162, 21.234983], [4.857494, 4.0138, 3.582728], [4.848464, 4.010846, 11.898694], [4.860351, 3.991625, 20.19619], [5.064127, 5.644643, 6.222263], [5.070593, 5.646483, 14.504345], [3.759542, 2.704348, 6.21038], [3.755407, 2.704483, 14.504345], [3.677232, 2.688604, 22.788703], [0.023629, 0.017881, 0.070255], [0.0, 0.0, 8.288197], [0.006525, 0.001486, 16.576643], [2.942, 2.942, 8.288197], [2.943563, 2.94554, 16.574248], [-0.002339, 0.005077, 4.159081], [0.0, 0.0, 12.432296], [0.023559, -0.023183, 20.733656], [2.944757, 2.941498, 4.130289], [2.942, 2.942, 12.432296], [2.935502, 2.982876, 20.702854], [2.990429, 5.702938, 2.043464], [2.991926, 5.692523, 10.360246], [2.989834, 5.711713, 18.679584], [5.835158, 2.774676, 2.043888], [5.834074, 2.750523, 10.360246], [5.83107, 2.747226, 18.631753], [2.886378, 0.190976, 6.216599], [2.892074, 0.191477, 14.504345], [0.055232, 3.133162, 6.216931], [0.049926, 3.133477, 14.504345], [0.084385, 3.070275, 22.82891], [1.14968, 1.803924, 24.342945], [1.206795, 1.749108, 32.307102], [1.203931, 1.753206, 40.25055], [4.126975, 1.203882, 25.217993], [4.148795, 1.192892, 33.128867], [4.143597, 1.190141, 41.064788], [3.931899, 1.076826, 0.456039], [1.792566, 4.749258, 24.452128], [1.735205, 4.691108, 32.307102], [1.7373, 4.694608, 40.251656], [4.642721, 4.169114, 25.257846], [4.677205, 4.134892, 33.128867], [4.680694, 4.132558, 41.064041], [4.804691, 3.966833, 0.464612], [0.583821, 0.233443, 26.755863], [0.598884, 0.21319, 34.703073], [0.591357, 0.215346, 42.639302], [2.34596, 3.118899, 26.762576], [2.343116, 3.15519, 34.703073], [2.349189, 3.156986, 42.644697], [1.206825, 1.746154, 29.160557], [1.206795, 1.749108, 37.099044], [1.214098, 1.746051, 45.020845], [4.150679, 1.190393, 28.358546], [4.148795, 1.192892, 36.27728], [4.148865, 1.204574, 44.217436], [1.73944, 4.693652, 29.144924], [1.735205, 4.691108, 37.099044], [1.719354, 4.687307, 45.019766], [4.684623, 4.123774, 28.357548], [4.677205, 4.134892, 36.27728], [4.669983, 4.140337, 44.210951], [5.232581, 5.743605, 22.797518], [5.287135, 5.66941, 30.735811], [5.285116, 5.67081, 38.67325], [5.250414, 5.668428, 46.605178], [3.537819, 2.727439, 30.736971], [3.540884, 2.72881, 38.67325], [3.554025, 2.733704, 46.64809], [-0.038508, -0.043219, 24.770098], [0.0, 0.0, 32.717985], [-0.003948, 0.001222, 40.656536], [2.9788, 2.980677, 24.796211], [2.942, 2.942, 32.717985], [2.944754, 2.942937, 40.658403], [2.883475, 2.95055, 0.032032], [-0.005385, -0.004921, 28.750187], [0.0, 0.0, 36.688162], [-0.010223, 0.004784, 44.621833], [2.94377, 2.939608, 28.75199], [2.942, 2.942, 36.688162], [2.947743, 2.950303, 44.633562], [2.962065, 5.637527, 26.782252], [2.983508, 5.629025, 34.703073], [2.974068, 5.632988, 42.641123], [5.841167, 2.670653, 26.776454], [5.842492, 2.687025, 34.703073], [5.849793, 2.691917, 42.639561], [2.906524, 0.273209, 22.837845], [2.900882, 0.255592, 30.735135], [2.900492, 0.254975, 38.67325], [2.884134, 0.275083, 46.593567], [0.036302, 3.193555, 30.732897], [0.041508, 3.196975, 38.67325], [0.04857, 3.209244, 46.586411]]}}, "run_times": ["r²SCAN relaxation of a strained layer in the DFT code, 4 runs (20 atoms): 40 to 57 s each on 16 vCPUs (AMD EPYC, Intel Xeon).", "r²SCAN bands and permittivity of a strained layer in the DFT code, 2 runs (20 atoms): 126 to 175 s each on 16 vCPUs (Intel Xeon).", "r²SCAN, HSE06, dielectric-dependent hybrid and spin–orbit levels of a strained layer in the DFT code, 2 runs (20 atoms): 152 to 341 s each on 16 vCPUs (AMD EPYC, Intel Xeon).", "r²SCAN relaxation of the superlattice (120 atoms): 642 s on 16 vCPUs (Intel Xeon)."]}